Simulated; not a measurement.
{"formula": "PbSn2As2", "space_group": "R-3m", "property": "Bader charges", "method": {"name": "r²SCAN+rVV10, with Bader's analysis of the density", "program": "our DFT code", "known_error": "In our tests on over 100 crystals, our DFT code's and VASP's mean charges of an element differed by 0.01 e in the median, and by about 0.3 e at most, in perchlorates, where our DFT code's match a calculation with all the electrons."}, "notes": ["A Bader charge is not an oxidation state: in a salt it's usually smaller, and in an alloy it also counts how the atoms share the space.", "Our own script averages the atoms' charges, and gives any maximum of the density on a bond between two like atoms of a non-metal or metalloid to those atoms.", "Electrons between the atoms, as in an electride, count as an atom's unless the density has a maximum there.", "The values leave out spin–orbit coupling."], "structure": {"cell": {"a": 4.135, "c": 26.61}, "sites": [["Pb", "3a", 0, 0, 0], ["Sn", "6c", 0, 0, 0.2081], ["As", "6c", 0, 0, 0.4055]], "relaxed_in": "r²SCAN+rVV10", "starting_structure": "a calculated one from the Alexandria database"}, "values": {"mean_charges_e": {"Pb": 0.68, "Sn": 0.49, "As": -0.83}, "mean_basin_volumes_Å3": {"Pb": 26.1, "Sn": 25.2, "As": 27.4}}, "ground_state": {"method": "r²SCAN+rVV10", "program": "our DFT code", "energy_above_hull_meV_per_atom": 0, "magnetic_order": "none"}, "run_times": {"this_property": ["Our DFT code, r²SCAN+rVV10 single point with Bader charges (5 atoms, 722 k-points): 30 s on 4 vCPUs (Intel Xeon)."]}}